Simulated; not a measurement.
{"material": "amorphous Si₆₃Al₂₂La₁₅ oxynitride with 24% N", "family": "silicate glasses and oxynitrides", "design": {"base": "Si", "second": "Al", "second_percent": 22, "third": "La", "third_percent": 15, "fourth": null, "fourth_percent": 0, "nitrogen": 24}, "nominal_atomic_percent": {"Al": 8.4, "La": 5.72, "N": 14.84, "O": 47.0, "Si": 24.04}, "method": "One cell of this glass, which learned potentials quenched from the melt and DFT then relaxed. One cell's values scatter about the glass's. Springs kept the hot anions from pairing. So fast a quench leaves more disorder than a real glass has, and the composition may really crystallise or unmix. VASP then calculated the cells in r²SCAN+rVV10 at one k-point, without spin. A cell counts as relaxed if no force is over 0.15 eV/Å. A learned potential proposes how the ions follow a strain or a field, and directions in which it slides are pinned. That can leave one cell's modulus a fifth too high. The moduli are Voigt's averages, an upper bound. Neighbours are counted within 1.32 times the cation's usual distance to its three nearest anions, and their means are over the cations. The mean bond length averages each kind of bond's median. The formation energy is from the elements' crystals and molecules, whose runs had their own cutoff and k-meshes, with no correction. ε∞ and the Born charges are plain r²SCAN's. The spectrum is VASP's r²SCAN+U, with a U of 3 eV on La's 4f shell, in Dudarev's form. It is of independent electrons on a 2×2×2 mesh, with the empty bands raised by HSE06's shift from r²SCAN+U's levels. Tauc's line is fitted where α is 30,000 to 200,000 per cm, and no gap is given where it ends well below the cells' lowest transitions. The index is at 633 nm, from ε∞ in a finite field, with that spectrum's dispersion.", "check_against_measurements": {"summary": "Against measurements on dense films and bulk glasses of oxides and oxynitrides, this method's mean error, and its root-mean-square error in a change, were: density 1% low and 5% (45 cases); Young's modulus 18% low and 21% (29 cases); index 1% high and 3% (34 cases); dielectric constant κ 3% low and 37% (76 cases); Tauc gap 13% low and 23% (31 cases, and 1 with no value). Over amorphous materials of all sorts, they were 1% high and 2% for 50 bond lengths, and 1% high and 13% for 53 coordination numbers. No formation energy or thermal conductivity was compared. Those cases had no U on La, so the Tauc gap and the index with it haven't been compared with measurements.", "properties": {"density": {"bar": "met", "least_change_taken_as_resolved": "12%"}, "Young's modulus": {"bar": "missed, with an error in a change of 21% (23% among films), against a bar of 11% and 64% for predicting no change", "least_change_taken_as_resolved": "26%"}, "refractive index": {"bar": "missed, with an error in a change of 4.1% among films, against a bar of 3.5% and 19% for predicting no change", "least_change_taken_as_resolved": "7%"}, "dielectric constant κ": {"bar": "missed, with an error in a change of 37% (45% among films), against a bar of 15% and 90% for predicting no change", "least_change_taken_as_resolved": "45%"}, "Tauc gap": {"bar": "missed, with an error in a change of 23%, against a bar of 9% and 39% for predicting no change", "least_change_taken_as_resolved": "26%"}, "mean bond length": {"bar": "missed, with an error in a change of 2.7% among films, against a bar of 2% and 22% for predicting no change", "least_change_taken_as_resolved": "4%"}, "mean coordination number": {"bar": "missed, with an error in a change of 13% (15% among films), against a bar of 10% and 69% for predicting no change", "least_change_taken_as_resolved": "17%"}}}, "atoms_in_the_cell": {"Al": 9, "La": 6, "N": 15, "O": 48, "Si": 24}, "density_g_per_cm3": 3.386, "youngs_modulus_gpa": 110.926, "mean_coordination": 4.487, "mean_bond_length_angstrom": 1.911, "formation_energy_ev_per_atom": -2.662, "static_dielectric_constant": 8.869, "refractive_index": 1.742, "tauc_gap_ev": 5.239, "bulk_modulus_gpa": 80.353, "shear_modulus_gpa": 43.675, "electronic_dielectric_constant": 2.976, "hse06_gap_between_levels_at_gamma_ev": 4.322, "failures": [], "structure_from_the_learned_potential": {"cubic_cell_side_angstrom": 11.025, "positions_angstrom": {"Al": [[8.766, 1.726, 5.609], [4.126, 5.141, 3.395], [4.213, 1.104, 7.873], [8.356, 7.673, 6.167], [5.509, 3.3, 1.809], [2.855, 8.82, 8.025], [2.139, 3.658, 1.481], [10.57, 4.872, 9.534], [10.76, 10.516, 10.28]], "La": [[2.293, 7.637, 4.493], [7.842, 4.519, 7.616], [4.077, 0.064, 2.532], [6.98, 8.675, 1.749], [5.829, 9.575, 5.562], [10.068, 5.433, 1.942]], "N": [[2.689, 0.303, 7.306], [10.279, 10.203, 3.624], [0.083, 9.853, 0.967], [4.822, 4.063, 9.634], [2.693, 4.672, 7.734], [9.896, 9.473, 8.966], [1.58, 2.282, 0.364], [10.462, 1.66, 4.748], [4.078, 2.745, 7.145], [10.308, 3.886, 0.013], [10.242, 1.517, 1.857], [3.795, 1.434, 9.619], [2.863, 10.765, 0.579], [5.706, 4.884, 4.34], [0.864, 3.621, 2.924]], "O": [[10.144, 1.124, 10.348], [4.285, 6.473, 10.894], [4.974, 9.235, 0.788], [8.194, 1.792, 7.352], [1.006, 6.426, 6.802], [0.016, 4.918, 5.042], [5.758, 9.721, 3.403], [3.788, 6.649, 2.469], [2.454, 8.12, 0.559], [3.748, 9.415, 9.372], [6.447, 2.128, 9.206], [7.689, 8.742, 7.426], [9.399, 6.349, 6.475], [10.365, 4.403, 7.703], [6.571, 2.77, 3.047], [3.439, 9.097, 6.312], [2.316, 9.321, 2.869], [8.468, 10.311, 1.609], [0.906, 5.936, 9.396], [1.145, 8.957, 7.725], [3.087, 7.142, 8.286], [8.176, 0.046, 5.267], [5.918, 4.779, 1.01], [0.646, 7.452, 2.422], [8.348, 6.695, 0.852], [10.954, 0.22, 7.294], [1.375, 0.982, 3.352], [8.344, 4.819, 3.242], [6.672, 5.942, 9.801], [7.011, 6.54, 6.101], [7.547, 10.767, 9.122], [2.569, 5.251, 4.295], [5.395, 5.125, 7.144], [9.1, 5.945, 9.361], [8.125, 8.543, 4.592], [1.371, 10.249, 5.253], [5.785, 0.4, 7.36], [1.268, 2.428, 7.947], [3.973, 0.117, 4.895], [7.714, 8.296, 10.036], [2.084, 5.342, 0.951], [3.8, 3.677, 2.342], [9.938, 9.139, 6.133], [4.529, 7.076, 5.255], [1.316, 0.245, 9.54], [7.875, 3.294, 5.327], [1.877, 3.079, 5.501], [5.314, 2.054, 0.648]], "Si": [[1.257, 0.829, 7.989], [8.043, 6.707, 10.314], [9.971, 10.763, 1.952], [3.103, 6.579, 0.979], [0.392, 0.211, 4.413], [2.85, 10.575, 5.862], [9.113, 9.831, 4.795], [10.773, 2.266, 0.302], [5.071, 2.388, 10.111], [0.106, 2.112, 3.169], [10.734, 5.493, 6.536], [5.58, 5.942, 5.658], [1.356, 4.183, 4.452], [1.921, 6.09, 8.174], [10.747, 9.615, 7.52], [4.309, 4.21, 7.982], [3.63, 9.437, 10.96], [7.071, 0.985, 8.216], [2.418, 3.161, 7.026], [7.173, 3.975, 3.96], [1.236, 8.812, 1.728], [8.214, 9.32, 8.865], [5.397, 5.325, 10.624], [2.461, 1.023, 10.624]]}}, "structure_relaxed_by_dft": {"cubic_cell_side_angstrom": 11.019, "positions_angstrom": {"Al": [[8.769, 1.72, 5.612], [4.119, 5.137, 3.396], [4.213, 1.114, 7.855], [8.355, 7.67, 6.158], [5.518, 3.3, 1.806], [2.863, 8.809, 8.023], [2.139, 3.659, 1.461], [10.574, 4.874, 9.53], [10.753, 10.512, 10.268]], "La": [[2.3, 7.641, 4.498], [7.836, 4.532, 7.588], [4.072, 0.084, 2.543], [6.969, 8.663, 1.771], [5.834, 9.581, 5.57], [10.063, 5.432, 1.959]], "N": [[2.677, 0.322, 7.297], [10.28, 10.185, 3.623], [0.076, 9.85, 0.964], [4.811, 4.059, 9.627], [2.68, 4.677, 7.72], [9.893, 9.455, 8.962], [1.584, 2.281, 0.351], [10.458, 1.647, 4.736], [4.075, 2.755, 7.133], [10.318, 3.892, 0.025], [10.243, 1.514, 1.847], [3.796, 1.427, 9.61], [2.865, 10.762, 0.587], [5.703, 4.885, 4.337], [0.873, 3.615, 2.917]], "O": [[10.141, 1.129, 10.326], [4.28, 6.47, 10.879], [4.968, 9.207, 0.796], [8.197, 1.788, 7.353], [1.003, 6.438, 6.788], [0.018, 4.92, 5.033], [5.744, 9.721, 3.405], [3.781, 6.642, 2.466], [2.448, 8.119, 0.565], [3.731, 9.411, 9.38], [6.449, 2.133, 9.21], [7.685, 8.739, 7.416], [9.385, 6.334, 6.461], [10.368, 4.405, 7.703], [6.581, 2.768, 3.044], [3.449, 9.102, 6.323], [2.303, 9.309, 2.871], [8.451, 10.303, 1.622], [0.902, 5.959, 9.391], [1.155, 8.945, 7.722], [3.106, 7.135, 8.27], [8.179, 0.037, 5.274], [5.928, 4.775, 1.001], [0.636, 7.438, 2.42], [8.347, 6.686, 0.857], [10.945, 0.209, 7.284], [1.384, 0.975, 3.348], [8.346, 4.829, 3.279], [6.665, 5.947, 9.787], [7.009, 6.537, 6.101], [7.548, 10.763, 9.129], [2.574, 5.246, 4.305], [5.389, 5.133, 7.14], [9.096, 5.937, 9.356], [8.119, 8.53, 4.575], [1.374, 10.231, 5.252], [5.784, 0.4, 7.363], [1.261, 2.43, 7.955], [3.972, 0.123, 4.899], [7.708, 8.292, 10.034], [2.082, 5.341, 0.935], [3.804, 3.677, 2.335], [9.932, 9.11, 6.13], [4.528, 7.085, 5.244], [1.319, 0.233, 9.539], [7.863, 3.287, 5.344], [1.861, 3.066, 5.498], [5.295, 2.049, 0.654]], "Si": [[1.244, 0.83, 7.99], [8.037, 6.704, 10.307], [9.958, 10.76, 1.952], [3.1, 6.58, 0.975], [0.397, 0.203, 4.409], [2.847, 10.573, 5.866], [9.114, 9.815, 4.787], [10.767, 2.269, 0.293], [5.064, 2.385, 10.108], [0.108, 2.109, 3.162], [10.73, 5.493, 6.529], [5.575, 5.945, 5.655], [1.359, 4.178, 4.445], [1.92, 6.1, 8.166], [10.744, 9.595, 7.518], [4.298, 4.216, 7.972], [3.624, 9.429, 10.967], [7.074, 0.987, 8.223], [2.411, 3.158, 7.022], [7.166, 3.973, 3.975], [1.22, 8.808, 1.729], [8.213, 9.313, 8.859], [5.394, 5.32, 10.61], [2.465, 1.021, 10.616]]}}, "run_times": ["melt and quench on the learned potential PET-MAD-S 1.6 (with VASP's single points, to correct its pressure), 6 runs (97 to 102 atoms): 5,302 to 5,959 s each on 4 vCPUs (AMD EPYC).", "r²SCAN+rVV10 relaxation in VASP, 6 runs (97 to 102 atoms): 241 to 548 s each on 16 vCPUs (AMD EPYC, Intel Xeon).", "r²SCAN response to a field in VASP, 4 runs (97 to 102 atoms): 1,457 to 2,868 s each on 16 vCPUs (AMD EPYC).", "r²SCAN+rVV10 force constants in VASP, 4 runs (97 to 102 atoms): 577 to 710 s each on 16 vCPUs (AMD EPYC).", "r²SCAN+rVV10 elastic constants in VASP, 6 runs (97 to 102 atoms): 723 to 1,202 s each on 16 vCPUs (AMD EPYC, Intel Xeon).", "HSE06 levels in VASP, 4 runs (97 to 102 atoms): 126 to 222 s each on 16 vCPUs (AMD EPYC, Intel Xeon).", "r²SCAN+U levels in VASP, 4 runs (97 to 102 atoms): 109 to 199 s each on 4 vCPUs (AMD EPYC, Intel Xeon).", "r²SCAN+U optical spectrum in VASP, 4 runs (97 to 102 atoms): 580 to 964 s each on 16 vCPUs (AMD EPYC)."]}